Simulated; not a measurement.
{"material": "amorphous SiO₂/largely crystalline HfO₂ with an oxide layer of 50% In and 50% Sc", "family": "dipole layers between amorphous silica and largely crystalline hafnia", "design": {"dopant": "In", "codopant": "Sc", "share": 50}, "added_cations_1e14_per_cm2": {"In": 3.63, "Sc": 3.63}, "method": "Learned potentials made this structure. NEP89 quenched the two films, and PET-MAD relaxed them, and then, with every mass set to 25 u, melted the middle of the stack at 5000 K, held it at 3200 K for 4.5 ps, cooled it to 1400 K in 9 ps and then to 100 K, and relaxed it. r²SCAN at 500 eV (PAW, Γ point, dipole correction) then relaxed it for up to 12 steps, towards 0.12 eV/Å. Atoms tagged 0 stayed where the potentials put them, and those tagged 2 moved as one body. The undoped stacks' and crystalline oxides' values were calculated beforehand in the DFT code, with the same PAW files. A threshold shift is the vacuum step of a blank, which is the same stack with a layer of HfO₂, less this stack's.", "check_against_measurements": "This method missed its check: for six elements, differences between mean shifts were 0.32 V off, where 0.25 was allowed and predicting no change gives 0.44. That supports a large change's direction, and not its size. The other quantities are unchecked. No measured shift was compared for In. Measured with Sc alone, in other stacks: −0.05 V for a whole film of its oxide, with fixed charge taken out (Adachi et al., ECS Transactions 11(4), 157, 2007).", "limits": "There is no silicon channel, gate metal or fixed charge, and the layer was put at the interface by hand. The potentials have no explicit long-range electrostatics. PET-MAD's energies favour large dipoles more than r²SCAN's do, so it probably exaggerates differences between layers. The slab's free faces can set its gap. The melt's height is fixed by an assumed volume for each oxide, which the added thickness mostly repeats.", "note": "This is one small glass. Its step scatters from glass to glass by 0.6 to 1.2 V, depending on the layer, so only the mean of many is a prediction. A state's shares are as the DFT code divides it among the atoms, and another division would give other shares.", "zero_of_the_shifts": "The blank only adds HfO₂ to HfO₂, which should shift nothing, yet its vacuum step lies 0.26 ± 0.05 V from that of the stack with no layer, for an unknown cause. So the zero of these shifts is unsure by about that much, and those from the blank were mostly more negative than the measured ones. This layer's mean shift is negative from the blank and positive from the stack with no layer, so the calculation doesn't show which way it moves a threshold.", "threshold_shift_of_all_cells_V": {"mean": -0.08, "standard_error": 0.066, "cells": 127, "mean_from_the_stack_with_no_layer": 0.192}, "r2SCAN": {"vacuum_step_hafnia_less_silica_eV": -0.598, "slab_gap_eV": 2.97, "highest_filled_state_shares": {"Si": 0.0, "O": 0.96, "Hf": 0.04, "In": 0.0, "Sc": 0.0}, "lowest_empty_state_shares": {"Si": 0.04, "O": 0.55, "Hf": 0.05, "In": 0.33, "Sc": 0.04}, "threshold_shift_V": -1.319, "largest_force_left_eV_per_angstrom": 0.654, "dopants": {"In": {"effective_coordination_number": 4.13, "oxygen_bond_angstrom": 2.085, "share_of_its_oxygens_on_Si": 0.62, "share_of_its_oxygens_on_Hf": 0.5}, "Sc": {"effective_coordination_number": 5.05, "oxygen_bond_angstrom": 2.103, "share_of_its_oxygens_on_Si": 0.52, "share_of_its_oxygens_on_Hf": 0.57}}, "Si_O_Si_bridges": 37, "oxygens_on_one_Si": 22, "O_O_bonds": 0}, "structure_from_the_learned_potentials": {"cell_angstrom": [10.5, 10.5, 29.0], "elements": "Si Si O O Si O Si O O O O O Si O O O Si O O O O Si O O Si O O O O O Si O O O O O O Si O O Si O O O Si O O O O O O Si O Si O O O Si O Si Si O Si Si Si Si Si O Si O Si O O O O Hf O Hf O O Hf O O Hf Hf Hf O Hf Hf O Hf O O O O O O O O Hf Hf O O O Hf Hf O Hf O O O O O Hf O O Hf Hf O O O Hf O O O O O Hf O O O Hf Hf O O O O Hf Hf Hf O O O O O O In O Sc O O In Sc O O O O In In O Sc O Sc O", "tags": "11101100101010010100111100111001100011101110011100100000011110100000011022212222111112112111122221212221221222112112221111211121112221221121212111111111111111111111", "positions_angstrom": [[10.402, 6.93, 11.102], [2.702, 2.285, 17.126], [9.622, 7.83, 9.936], [8.092, 8.083, 7.809], [1.461, 1.804, 10.003], [10.307, 5.833, 14.392], [3.524, 4.917, 7.835], [3.116, 3.634, 6.89], [6.192, 9.898, 14.564], [4.098, 6.416, 5.343], [1.316, 6.325, 10.675], [0.769, 2.7, 5.914], [5.87, 8.364, 14.487], [2.774, 8.664, 6.313], [2.64, 6.227, 7.476], [7.85, 1.972, 9.591], [5.498, 5.743, 5.975], [3.861, 6.129, 11.594], [1.29, 6.825, 5.387], [4.812, 10.078, 5.907], [5.515, 8.667, 10.12], [2.919, 6.371, 10.329], [4.024, 3.031, 17.644], [1.063, 0.39, 10.673], [6.309, 0.128, 6.101], [5.06, 5.32, 7.482], [7.54, 9.419, 11.734], [3.112, 7.918, 9.762], [3.283, 5.019, 9.435], [6.863, 2.955, 7.544], [2.055, 2.389, 6.87], [5.202, 1.874, 9.399], [3.032, 5.648, 15.254], [10.346, 6.828, 7.728], [1.585, 2.335, 8.428], [8.13, 5.674, 8.822], [2.336, 10.496, 14.065], [9.396, 1.943, 9.044], [5.189, 2.014, 12.024], [6.619, 6.899, 5.919], [9.81, 4.313, 14.327], [10.435, 2.619, 10.251], [7.082, 6.813, 10.988], [3.594, 10.123, 8.342], [2.75, 7.057, 6.082], [9.424, 5.592, 11.175], [7.353, 4.114, 11.076], [9.647, 0.371, 9.003], [6.418, 1.572, 5.342], [9.166, 7.465, 5.487], [8.999, 1.135, 12.182], [3.431, 10.082, 6.736], [10.021, 4.987, 5.977], [7.791, 7.989, 6.202], [2.642, 0.963, 6.372], [6.151, 4.342, 5.368], [6.517, 0.387, 7.686], [6.453, 8.265, 11.4], [10.287, 8.082, 12.223], [4.025, 9.271, 9.731], [4.319, 1.568, 10.763], [9.66, 3.036, 7.897], [7.887, 5.516, 10.496], [9.029, 7.041, 8.648], [10.364, 6.546, 6.117], [6.956, 3.012, 5.911], [6.589, 1.735, 8.572], [8.534, 3.008, 5.515], [9.867, 3.431, 6.322], [0.291, 3.244, 13.453], [9.512, 10.257, 15.903], [7.341, 9.453, 5.649], [6.003, 7.446, 23.652], [8.395, 9.195, 21.645], [3.195, 0.446, 23.599], [8.371, 2.065, 19.58], [5.674, 2.196, 21.841], [9.812, 0.442, 22.13], [6.002, 0.447, 23.652], [3.146, 9.197, 21.642], [7.533, 2.57, 16.136], [8.451, 0.832, 15.354], [7.34, 8.103, 18.09], [3.379, 9.297, 19.433], [2.57, 6.691, 16.86], [7.147, 9.195, 23.229], [4.439, 5.816, 17.436], [0.539, 0.578, 18.207], [4.561, 7.446, 22.125], [4.268, 7.513, 20.004], [4.726, 5.654, 19.407], [4.941, 4.811, 13.905], [9.418, 9.87, 17.528], [5.674, 5.695, 21.84], [3.145, 2.197, 21.643], [0.753, 0.443, 23.655], [3.145, 5.699, 21.643], [4.411, 0.446, 19.871], [8.443, 3.947, 23.604], [10.307, 4.14, 17.761], [1.899, 5.693, 23.23], [6.002, 3.947, 23.654], [0.424, 9.195, 21.842], [1.503, 9.701, 19.154], [7.148, 5.695, 23.23], [1.898, 2.194, 23.23], [9.805, 0.495, 19.89], [7.148, 2.195, 23.23], [0.753, 3.944, 23.658], [3.194, 3.946, 23.598], [6.601, 5.864, 19.053], [6.543, 4.426, 16.302], [8.395, 2.197, 21.646], [7.036, 6.351, 17.045], [4.307, 8.093, 14.93], [3.195, 7.446, 23.601], [9.811, 7.444, 22.13], [4.562, 3.947, 22.126], [8.843, 5.613, 17.596], [9.166, 2.266, 17.752], [9.647, 4.029, 19.756], [5.34, 2.094, 19.011], [0.423, 5.694, 21.843], [6.771, 7.301, 15.296], [3.456, 8.471, 17.578], [1.318, 5.452, 17.723], [0.422, 2.194, 21.845], [3.833, 6.557, 13.521], [4.458, 3.824, 20.028], [7.173, 0.457, 19.481], [0.755, 7.444, 23.655], [1.9, 9.193, 23.229], [9.811, 3.944, 22.131], [6.233, 1.711, 17.253], [8.444, 7.446, 23.605], [8.444, 0.444, 23.603], [6.869, 3.25, 19.421], [8.35, 9.256, 19.283], [4.562, 0.447, 22.127], [0.408, 7.686, 14.186], [5.673, 9.197, 21.839], [9.388, 7.573, 19.986], [8.395, 5.698, 21.645], [0.432, 0.592, 16.062], [5.663, 7.876, 12.858], [8.461, 4.13, 13.452], [6.172, 3.655, 12.809], [1.311, 2.575, 17.978], [8.521, 5.833, 19.641], [2.654, 2.829, 15.595], [6.693, 2.311, 14.311], [1.373, 1.701, 14.36], [9.723, 10.072, 10.872], [2.76, 0.666, 17.309], [3.941, 10.475, 10.819], [2.845, 2.325, 10.686], [2.108, 7.371, 13.288], [2.961, 9.618, 15.787], [7.41, 0.488, 13.396], [9.562, 9.061, 14.853], [4.482, 4.294, 15.847], [9.626, 3.704, 15.814], [9.247, 3.073, 11.908], [1.448, 8.055, 15.902]]}, "structure_after_r2SCAN": {"cell_angstrom": [10.5, 10.5, 29.0], "elements": "Si Si O O Si O Si O O O O O Si O O O Si O O O O Si O O Si O O O O O Si O O O O O O Si O O Si O O O Si O O O O O O Si O Si O O O Si O Si Si O Si Si Si Si Si O Si O Si O O O O Hf O Hf O O Hf O O Hf Hf Hf O Hf Hf O Hf O O O O O O O O Hf Hf O O O Hf Hf O Hf O O O O O Hf O O Hf Hf O O O Hf O O O O O Hf O O O Hf Hf O O O O Hf Hf Hf O O O O O O In O Sc O O In Sc O O O O In In O Sc O Sc O", "tags": "11101100101010010100111100111001100011101110011100100000011110100000011022212222111112112111122221212221221222112112221111211121112221221121212111111111111111111111", "positions_angstrom": [[10.514, 7.039, 11.065], [3.356, 2.719, 16.86], [9.665, 7.852, 9.893], [8.092, 8.083, 7.809], [1.449, 1.874, 10.001], [11.156, 6.223, 13.804], [3.524, 4.917, 7.835], [3.116, 3.634, 6.89], [6.338, 10.196, 14.356], [4.098, 6.416, 5.343], [1.415, 6.402, 10.648], [0.769, 2.7, 5.914], [6.255, 8.61, 14.267], [2.774, 8.664, 6.313], [2.64, 6.227, 7.476], [7.823, 1.978, 9.605], [5.498, 5.743, 5.975], [3.945, 5.972, 11.571], [1.29, 6.825, 5.387], [4.812, 10.078, 5.907], [5.676, 8.84, 9.998], [3.01, 6.343, 10.324], [4.615, 3.506, 17.442], [1.159, 0.44, 10.646], [6.309, 0.128, 6.101], [5.06, 5.32, 7.482], [7.807, 9.486, 11.559], [3.33, 7.861, 9.763], [3.284, 4.985, 9.42], [6.863, 2.955, 7.544], [2.055, 2.389, 6.87], [5.189, 1.88, 9.383], [3.42, 5.991, 15.056], [10.346, 6.828, 7.728], [1.585, 2.335, 8.428], [8.13, 5.674, 8.822], [3.141, 10.954, 13.786], [9.384, 2.001, 9.096], [5.077, 2.029, 12.007], [6.619, 6.899, 5.919], [10.853, 4.684, 14.096], [10.442, 2.699, 10.272], [7.14, 6.878, 10.9], [3.594, 10.123, 8.342], [2.75, 7.057, 6.082], [9.514, 5.729, 11.211], [7.586, 4.182, 11.202], [9.696, 0.448, 9.001], [6.418, 1.572, 5.342], [9.166, 7.465, 5.487], [9.319, 1.224, 12.134], [3.431, 10.082, 6.736], [10.021, 4.987, 5.977], [7.791, 7.989, 6.202], [2.642, 0.963, 6.372], [6.151, 4.342, 5.368], [6.517, 0.387, 7.686], [6.66, 8.411, 11.223], [10.583, 8.326, 12.048], [4.109, 9.294, 9.702], [4.267, 1.561, 10.716], [9.66, 3.036, 7.897], [7.996, 5.573, 10.516], [9.029, 7.041, 8.648], [10.364, 6.546, 6.117], [6.956, 3.012, 5.911], [6.589, 1.735, 8.572], [8.534, 3.008, 5.515], [9.867, 3.431, 6.322], [1.013, 3.57, 13.036], [10.158, 10.726, 15.596], [7.341, 9.453, 5.649], [6.662, 8.016, 23.288], [9.055, 9.765, 21.28], [3.855, 1.015, 23.235], [9.119, 2.696, 19.164], [6.333, 2.766, 21.477], [10.472, 1.012, 21.766], [6.662, 1.016, 23.288], [3.805, 9.767, 21.278], [8.118, 3.126, 15.711], [8.939, 1.198, 15.171], [8.039, 8.646, 17.679], [4.09, 9.835, 19.119], [3.252, 7.237, 16.609], [7.806, 9.765, 22.865], [5.058, 6.301, 17.149], [1.284, 0.96, 17.878], [5.22, 8.016, 21.761], [4.997, 8.082, 19.655], [5.439, 6.204, 19.106], [5.44, 5.176, 13.758], [10.139, 10.337, 17.215], [6.333, 6.265, 21.476], [3.804, 2.767, 21.279], [1.413, 1.012, 23.291], [3.804, 6.269, 21.279], [5.103, 0.992, 19.517], [9.103, 4.516, 23.24], [11.15, 4.717, 17.475], [2.558, 6.263, 22.866], [6.662, 4.517, 23.29], [1.083, 9.764, 21.478], [2.176, 10.089, 18.856], [7.807, 6.265, 22.866], [2.558, 2.763, 22.866], [10.49, 1.082, 19.484], [7.807, 2.764, 22.866], [1.412, 4.514, 23.294], [3.853, 4.515, 23.234], [7.312, 6.403, 18.652], [7.156, 4.944, 15.99], [9.054, 2.767, 21.282], [7.787, 6.835, 16.681], [4.805, 8.199, 14.896], [3.854, 8.016, 23.237], [10.47, 8.013, 21.766], [5.221, 4.516, 21.762], [9.591, 6.104, 17.188], [9.626, 3.069, 17.232], [10.337, 4.552, 19.454], [6.076, 2.618, 18.685], [1.082, 6.263, 21.479], [7.421, 7.715, 14.907], [4.167, 9.008, 17.28], [2.07, 6.086, 17.658], [1.082, 2.764, 21.481], [4.159, 6.821, 13.341], [5.178, 4.385, 19.688], [7.872, 1.082, 19.038], [1.414, 8.013, 23.291], [2.559, 9.762, 22.865], [10.47, 4.513, 21.767], [6.77, 2.319, 16.789], [9.103, 8.016, 23.24], [9.104, 1.014, 23.238], [7.564, 3.813, 19.079], [8.984, 9.807, 18.913], [5.222, 1.017, 21.763], [1.057, 8.135, 13.902], [6.333, 9.766, 21.475], [10.026, 8.129, 19.613], [9.054, 6.268, 21.281], [1.053, 1.096, 15.697], [5.855, 8.128, 12.68], [9.286, 4.29, 13.858], [6.004, 3.686, 12.568], [1.967, 3.008, 17.723], [9.221, 6.36, 19.277], [3.443, 3.179, 15.303], [7.311, 2.66, 13.802], [2.109, 2.121, 14.026], [9.853, 10.112, 10.838], [3.39, 1.101, 17.038], [3.938, 10.472, 10.8], [2.848, 2.385, 10.667], [2.735, 8.101, 12.937], [3.69, 10.064, 15.478], [7.812, 0.647, 13.373], [10.195, 9.534, 14.535], [5.053, 4.76, 15.709], [11.292, 4.271, 15.56], [9.415, 3.219, 12.122], [2.067, 8.531, 15.615]]}, "run_times": ["melt and quench of 2 cells with the learned potential PET-MAD, 64 runs (164 atoms): 2,557 to 7,213 s each on 4 vCPUs (AMD EPYC, Intel Xeon).", "r²SCAN relaxation, 128 runs (164 atoms): 101 to 719 s each on 16 vCPUs (AMD EPYC, Intel Xeon).", "HSE06 single point, 4 runs (164 atoms): 594 to 761 s each on 16 vCPUs (AMD EPYC, Intel Xeon)."]}